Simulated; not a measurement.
{"formula": "MgZn3Se4", "space_group": "I-42m", "property": "point defect", "of": {"defect": "Li on Mg's site"}, "method": {"name": "HSE06 supercell at one k-point, with the atoms held where r²SCAN left them after a search in PBEsol, and corrected for its size", "program": "VASP 6.6.1, with our DFT code for the band gap and the permittivities, and pydefect 0.10.1 for the correction", "known_error": "Only two deep acceptors' levels were checked, which were 0.06 and 0.13 eV deeper than measured; it binds localised holes less deeply than our study in r²SCAN, by up to 2 eV in the widest gaps."}, "notes": ["Charges from +1 to −1 were calculated, in a supercell of 48 atoms whose images lie 10.7 Å apart. There, at one mean-value k-point, away from Γ, VASP relaxed eight defect structures with PBEsol, and then, with r²SCAN, the best at each charge that the defect held. A relaxation stops, often at its first step in the second functional, once it is predicted to gain under 4 meV more in the first or 8 meV in the second, and that gain is counted. One that runs out of steps may have up to 50 meV left. The size correction (after Kumagai and Oba) uses a static permittivity of 8.7.", "This Li has no valence electron left to give once the defect's charge is −1, so at +1 the further holes are on the host's atoms, some of which may have formed a new bond. Only the nearest neighbours are listed, so longer bonds may be left out.", "The remaining notes are on the crystal's structure and ground state.", "The gap in r²SCAN is typically 20 to 30% too narrow, by our tests."], "caution": "Some of these results are doubtful; see the notes after them.", "structure": {"cell": {"a": 5.739, "c": 11.464}, "sites": [["Mg", "2a", 0, 0, 0], ["Zn", "2b", 0, 0, 0.5], ["Zn", "4d", 0, 0.5, 0.25], ["Se", "8i", 0.2422, 0.2422, 0.3718]], "relaxed_in": "r²SCAN", "starting_structure": "a calculated one from the Alexandria database"}, "values": {"host_band_gap_eV": 2.68, "stable_charges": null, "transition_levels": [{"charges": "+1/-1", "above_valence_band_eV": null, "below_conduction_band_eV": null}]}, "ground_state": {"method": "r²SCAN", "program": "our DFT code", "energy_above_hull_meV_per_atom": 11, "magnetic_order": "none"}, "notes_on_the_results": {"notes": ["VASP then ran HSE06 on three of the defect's structures and on the perfect cell, with the atoms held. Those are the states that were stable in r²SCAN or might become so, and the hybrid hasn't tested any other charge. The valence-band top is the perfect cell's highest level, moved by r²SCAN's step from its k-point to the true top, and the gap of 2.7 eV is HSE06's by our DFT code.", "As the Fermi level rises through the gap, the defect's charge seems to go from +1 to −1. (+1/−1) isn't settled: at a charge of 0, the study in r²SCAN, with self-interaction taken out, traps its hole, and the hybrid binds it less than that study does, and by under 0.6 eV if at all, on a structure from that study. Whatever that state's energy, the charges +1 and −1 cross 0.25 eV above the valence-band top and 2.43 eV below the conduction-band bottom, so the acceptor level is at least that deep. The charge of +1 may not be stable at all, since the state at a charge of 0 may lie lower.", "Counting from the valence-band top, the study from r²SCAN's energies, in the same gap, has (0/−1) at 0.39 eV. That study's energy at a charge of 0 isn't plain r²SCAN's, whose self-interaction tends to spread a carrier. The trapped hole's energy is taken from its orbital, as calculated in the same structure without that carrier.", "At a charge of −1, it has 4 Se at 2.49 Å, where Mg had 4 Se at 2.56 Å. At a charge of +1, it has 4 Se at 2.39 to 2.54 Å, where Mg had 4 Se at 2.56 Å, and lies 0.5 Å off the site, and 2 Se atoms have moved 0.9 Å off their sites.", "With self-interaction taken out, the study in r²SCAN traps a hole 0.39 eV from the valence-band top, at a charge of 0. Methods can differ by half an eV or more on such a carrier, even on one structure.", "These further numbers aren't settled. A state at a charge of 0 isn't counted, since a carrier is bound less than in r²SCAN with its self-interaction taken out. If it is counted, then by HSE06's own states, at +1, 0 and −1, the metastable (0/−1) lies 0.07 eV above the valence-band top. The energy of so spread a hole depends on the cell. At its one k-point, the perfect crystal's highest filled level lies 0.10 eV below the valence-band top, and the hole gains up to 0.12 eV by exchange with itself.", "No starting structure put a second hole into the first one's distortion, so a state with two may lie lower than any here, which would deepen its level or add one.", "HSE06 often makes so wide a gap too narrow, by a few tenths of an eV or, in the widest, by over 2 eV, so levels may lie further from one edge or both than is given, and one just inside the true gap may be missed."]}, "run_times": {"this_property": ["Our DFT code, r²SCAN single point (8 atoms, 75 k-points): 8 s on 4 vCPUs (Intel Xeon 6975P-C).", "Our DFT code, HSE06 single point with band energies (8 atoms, 75 k-points, bands at 1 k-point): 45 s on 16 vCPUs (Intel Xeon).", "Our DFT code, r²SCAN single point with band energies (8 atoms, 5×5×5 k-mesh, bands at 4 k-points): 6 s on 4 vCPUs (Intel Xeon 6975P-C).", "Our DFT code, r²SCAN DFPT Γ-point phonons, permittivity and Born charges with their ground state (8 atoms, 75 k-points, further k-points of its own for the field's response): 2.3 min on 4 vCPUs (Intel Xeon Platinum 8488C).", "pydefect, finite-size charge corrections, 12 runs: 2 to 3 s each on 4 vCPUs, summing to 26 s.", "Its runs, timed or not, include those on the perfect crystal, and the semilocal search for the defect's structures."]}}